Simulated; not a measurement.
{"formula": "BN", "space_group": "F-43m", "property": "an insulator's onset of absorption, refractive index and limiting solar efficiency", "method": {"name": "an absorption spectrum, starting from the crystal as relaxed in r²SCAN", "program": "dft", "settings": {"gap": "own", "wavelength": 589, "thickness": 500}, "run_in": "r²SCAN", "by_quantity": ["optical gap: r²SCAN with independent particles and r²SCAN's gap, where absorption reaches 1 per μm; by direct transitions alone, 4.58 eV above the indirect gap", "birefringence: r²SCAN with independent particles and r²SCAN's gap, at 589 nm; in size", "birefringence: r²SCAN with independent particles and r²SCAN's gap, at long wavelengths; in size", "electronic permittivity: r²SCAN with independent particles and r²SCAN's gap", "refractive index: r²SCAN with independent particles and r²SCAN's gap, at 589 nm", "refractive index: r²SCAN with independent particles and r²SCAN's gap, at long wavelengths"], "in_general": "Direct transitions are summed as independent particles, usually on r²SCAN's bands, and all are moved by one shift, to the chosen method's least direct gap. Excitons, local fields, phonons and spin–orbit coupling are left out. Abbe numbers are typically a quarter too high, and absorption near the edge is often only half the measured. The DFT code gives the shifted dielectric function and the gap's transitions, from few k-points, since it interpolates by k·p theory. Our own scripts work out the absorption, indices, Kane energy and a film's limiting efficiency under NREL's ASTM G173 spectrum."}, "values": {"photon_energy_at_which_absorption_reaches_1_per_μm_in_eV": "9.59 (by direct transitions alone, 4.58 eV above the indirect gap)", "height_of_the_onset_of_absorption_above_the_band_gap_in_eV": 4.58, "Kane_energy_of_the_transition_across_the_least_direct_gap_in_eV": 16.9, "spread_of_the_onset_of_absorption_between_polarisations_in_eV": 0, "absorption_coefficient_at_589_nm_in_per_μm": 0, "limiting_solar_efficiency_of_a_film_500_nm_thick_in_%": 0, "refractive_index_at_589_nm": 2.12, "refractive_index_at_589_nm_if_that_lies_below_the_direct_gap": 2.12, "long-wave_refractive_index_by_independent_particles": 2.1, "electronic_permittivity_by_independent_particles": 4.42, "birefringence_at_589_nm": 0, "birefringence_at_589_nm_if_that_lies_below_the_direct_gap": 0, "long-wave_birefringence_by_independent_particles": 0, "Abbe_number": 80.1}, "structure": {"cell": {"a": 3.61}, "sites": [["B", "4a", 0, 0, 0], ["N", "4c", 0.25, 0.25, 0.25]], "relaxed_in": "r²SCAN", "starting_structure": "a measured one from the Crystallography Open Database"}, "notes_on_the_results": {"notes": ["Optical spectrum by independent particles, in the DFT code with r²SCAN, without excitons, local fields, phonons or spin–orbit coupling. The least direct gap is the same as in r²SCAN, 9.59 eV. The band gap in r²SCAN is 5.00 eV, and without phonons nothing is absorbed between the two.", "The transition across r²SCAN's least direct gap, at Γ, is allowed: its Kane energy 2|p|²/m is 16.90 eV, as a mean over polarisations. Both ends of the gap are degenerate there, and the Kane energy is for one state at one end, summed over those at the other. If their numbers differ, that one state is at the end with fewer.", "Averaged over polarisations, absorption reaches 1 per μm (10⁴ cm⁻¹) at 9.59 eV, which is 4.58 eV above the band gap of 5.00 eV, and 10 per μm at 9.60 eV. At 589 nm (2.10 eV) there is none.", "Up to 17 eV, the mean ε₂ has peaks of 17 at 12.9 eV and 6.8 at 15.4 eV.", "With the ions held, the mean permittivity is 4.42 in the static limit, for a long-wave index of 2.10. At 589 nm the refractive index is 2.12. The index rises by 0.0140 from 656 to 486 nm, for an Abbe number of 80.1.", "So wide a gap takes little sunlight: a film 500 nm thick would have a limiting efficiency of 0.0%."]}, "run_times": {"this_calculation": ["r²SCAN single point with independent-particle optics, 2 runs (2 atoms, 11×11×11 k-mesh): 4 s (1 k-point for the optics, 5 empty bands) and 6 s (6 empty bands) on 4 vCPUs (Intel Xeon)."]}}